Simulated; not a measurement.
{"material": "Ni₄B₃ on diamond(001)", "family": "contacts to diamond", "design": {"semiconductor": "diamond", "face": "(001)", "contact": "Ni4B3", "termination": null}, "name": "Ni₄B₃ on diamond(001)", "semiconductor": "diamond", "semiconductor_face": "(001)", "contact": "Ni4B3", "contact_structure": "relaxed from COD 1510942", "contact_space_group": "C2/c", "spin": "none, so any magnetic order is left out", "terminating_element": null, "segregated_element": null, "method": "Periodic cells of alternating semiconductor and contact, each with two interfaces and its own orientation of the contact, which takes the strain. The learned potential PET-MAD chose each cell's endings and arrangement. Our DFT code then relaxed all but the semiconductor's middle in r²SCAN (PAW, 480 eV). A barrier joins r²SCAN's Fermi level to the bulk's HSE06 band edges through the electrostatic potential in that middle, with spin–orbit coupling in the valence edge. It and the interface energy are means of the cell's two interfaces. The interface energy is against the bulk semiconductor and the strained contact, whose strain energy is the learned potential's, at the chemical potentials given, which are in the middle of any range that is left free, and against the pure element for any added atoms. That with no reservoir has each cell at the potentials that favour it least, of those that the two crystals allow. A relaxation has settled once its forces are under 0.12 eV/Å and the next step promises under 0.03 eV, or once they are under 0.35 eV/Å and two steps have gained under 0.03 eV.", "check_against_measurements": {"summary": "This method failed its comparison with measurements on such contacts. Against published hole barriers of 38 contacts on bare or terminated diamond, it was 0.62 eV off (root mean square), and 0.31 eV too high on average. The difference between two contacts or terminations was 0.66 eV off, which ties with the 0.67 eV of predicting none. Compounds and interface energies are unchecked. That comparison came before terminated faces were made to keep their order, and a rerun of most of those cases was no better. The calculated gap is 5.30 eV, against a measured 5.47 (as quoted by Baumann and Nemanich, Journal of Applied Physics 83, 2072, 1998). So these values are this method's, and aren't known to be a real contact's.", "properties": {}}, "notes": ["every interface is clean and at 0 K; the search lets the outer 3 to 4 Å of each crystal mix, which for a reactive metal can take up most or all of the contact, as that may be only 11 Å thick", "the search is short and can miss the lowest arrangement, and the barriers have no image lowering or band bending", "the k-mesh is shifted to leave out the zone's centre, so states at a band's very edge aren't sampled; a negative barrier means that the Fermi level lies in the band, and its size is rough", "VASP supplied the band edges' small steps from the k-mesh to the true extrema, and the spin–orbit shift"], "electron_barrier_eV": 4.29, "hole_barrier_eV": 1.01, "hse06_band_gap_eV": 5.3, "interface_energy_J_per_m2": 3.82, "interface_energy_with_no_reservoir_J_per_m2": 3.91, "values_are": "means over the cells", "cells_without_a_result": 0, "barrier_standard_error_eV": 0.13, "barrier_standard_error_is": "from these cells' scatter", "chemical_potentials_against_the_elements_eV": {"C": 0.0, "Ni": -0.24, "B": -0.33}, "cells": [{"contact_face": "(110)", "contact_strains_percent": [-1.8, -5.1], "area_angstrom2": 57.1, "formula": "C162B38Ni48", "electron_barrier_eV": 4.16, "hole_barrier_eV": 1.14, "interface_energy_J_per_m2": 3.92, "rough_electron_barriers_at_the_semiconductors_upper_and_lower_faces_from_the_field_in_its_middle_eV": [4.25, 4.07], "k_mesh": [4, 4, 1], "largest_force_eV_per_angstrom": 0.29, "relaxation_settled": true, "thickest_mixed_layer_angstrom": 0.0, "contact_atoms": 86, "contact_atoms_over_3.6_angstrom_from_the_semiconductors": 52, "structure_from_the_learned_potential": {"lattice_angstrom": [[7.553, 0.0, 0.0], [-2.518, 7.553, 0.0], [2.781, -3.388, 29.005]], "species": ["B", "B", "Ni", "Ni", "Ni", "Ni", "B", "Ni", "Ni", "B", "Ni", "Ni", "Ni", "Ni", "Ni", "Ni", "Ni", "Ni", "Ni", "Ni", "B", "B", "B", "B", "B", "B", "C", "C", "C", "C", "C", "C", "C", "C", "C", "C", "C", "C", "C", "C", "C", "C", "C", "C", "C", "C", "C", "C", "C", "C", "C", "C", "C", "C", "C", "C", "C", "C", "C", "C", "C", "C", "C", "C", "C", "C", "C", "C", "C", "C", "C", "C", "C", "C", "C", "C", "C", "C", "C", "C", "C", "C", "C", "C", "C", "C", "C", "C", "C", "C", "C", "C", "C", "C", "C", "C", "C", "C", "C", "C", "C", "C", "C", "C", "C", "C", "C", "C", "C", "C", "C", "C", "C", "C", "C", "C", "C", "C", "C", "C", "C", "C", "C", "C", "C", "C", "C", "C", "C", "C", "C", "C", "C", "C", "C", "C", "C", "C", "C", "C", "C", "C", "C", "C", "C", "C", "C", "C", "C", "C", "C", "C", "C", "C", "C", "C", "C", "C", "C", "C", "C", "C", "C", "C", "C", "C", "C", "C", "C", "C", "C", "C", "C", "C", "C", "C", "C", "C", "C", "C", "C", "C", "C", "C", "C", "C", "C", "C", "B", "B", "B", "B", "B", "B", "Ni", "Ni", "Ni", "Ni", "Ni", "Ni", "B", "B", "Ni", "Ni", "Ni", "Ni", "B", "Ni", "B", "Ni", "Ni", "Ni", "Ni", "Ni", "B", "B", "B", "B", "B", "B", "B", "B", "Ni", "Ni", "Ni", "Ni", "Ni", "Ni", "B", "B", "Ni", "Ni", "Ni", "Ni", "B", "B", "Ni", "Ni", "Ni", "Ni", "Ni", "Ni", "B", "B", "B", "B", "B", "B"], "cartesian_positions_angstrom": [[1.07, 1.584, -11.427], [4.845, 1.555, -11.353], [4.004, 5.953, -11.3], [4.928, 3.592, -11.256], [0.239, 5.948, -11.239], [1.117, 3.595, -11.134], [-1.65, 5.378, -10.858], [2.92, 1.912, -10.84], [6.73, 1.764, -10.789], [2.103, 5.325, -10.731], [-1.629, 7.44, -10.436], [2.175, 7.312, -10.42], [3.212, 4.056, -9.698], [-0.774, 3.948, -9.673], [4.781, 2.005, -9.158], [5.098, 5.643, -9.12], [2.784, 0.365, -8.99], [0.979, 2.185, -8.77], [1.319, 5.317, -8.677], [6.514, 0.221, -8.625], [2.995, 2.468, -8.518], [1.995, 7.435, -8.452], [-1.486, 7.547, -8.257], [6.452, 2.587, -8.195], [3.623, 4.958, -8.045], [-1.085, 4.884, -8.027], [5.044, 5.057, -7.168], [5.196, 2.486, -7.162], [2.364, 2.51, -7.121], [2.346, 0.009, -7.13], [2.625, 7.531, -7.086], [2.433, 5.051, -7.077], [0.096, 5.054, -7.081], [0.037, 2.507, -7.055], [0.027, 0.017, -7.029], [5.042, 3.758, -6.314], [5.066, 1.251, -6.28], [2.462, 1.257, -6.275], [0.008, 6.312, -6.266], [2.451, 3.768, -6.262], [5.038, 6.286, -6.233], [2.527, 6.293, -6.227], [0.051, 3.784, -6.225], [0.008, 1.266, -6.193], [3.771, 3.76, -5.388], [3.769, 1.262, -5.378], [-1.25, 3.779, -5.346], [1.26, 6.331, -5.342], [-1.257, 6.284, -5.33], [3.784, 6.28, -5.33], [6.297, 1.257, -5.32], [1.259, 3.78, -5.309], [1.257, 1.261, -5.303], [3.772, 2.518, -4.477], [3.775, 0.011, -4.459], [3.778, 5.026, -4.461], [6.294, 2.514, -4.455], [-1.257, 5.032, -4.453], [1.257, 5.049, -4.449], [3.775, 7.547, -4.444], [-1.254, 7.55, -4.442], [1.261, 2.521, -4.431], [2.518, 0.0, -3.561], [2.518, 2.518, -3.561], [2.518, 5.036, -3.561], [5.036, 0.0, -3.561], [5.036, 2.518, -3.561], [5.036, 5.036, -3.561], [7.553, 0.0, -3.561], [0.0, 2.518, -3.561], [0.0, 5.036, -3.561], [2.518, 1.259, -2.67], [2.518, 3.777, -2.67], [2.518, 6.294, -2.67], [5.036, 1.259, -2.67], [5.036, 3.777, -2.67], [5.036, 6.294, -2.67], [0.0, 1.259, -2.67], [0.0, 3.777, -2.67], [0.0, 6.294, -2.67], [1.259, 6.294, -1.78], [3.777, 1.259, -1.78], [3.777, 3.777, -1.78], [3.777, 6.294, -1.78], [6.294, 1.259, -1.78], [6.294, 3.777, -1.78], [-1.259, 6.294, -1.78], [1.259, 1.259, -1.78], [1.259, 3.777, -1.78], [1.259, 7.553, -0.89], [3.777, 2.518, -0.89], [3.777, 5.036, -0.89], [3.777, 7.553, -0.89], [6.294, 2.518, -0.89], [-1.259, 5.036, -0.89], [-1.259, 7.553, -0.89], [1.259, 2.518, -0.89], [1.259, 5.036, -0.89], [2.518, 5.036, 0.0], [5.036, 0.0, 0.0], [5.036, 2.518, 0.0], [5.036, 5.036, 0.0], [7.553, 0.0, 0.0], [0.0, 2.518, 0.0], [0.0, 5.036, 0.0], [2.518, 0.0, 0.0], [2.518, 2.518, 0.0], [2.518, 6.294, 0.89], [5.036, 1.259, 0.89], [5.036, 3.777, 0.89], [5.036, 6.294, 0.89], [0.0, 1.259, 0.89], [0.0, 3.777, 0.89], [0.0, 6.294, 0.89], [2.518, 1.259, 0.89], [2.518, 3.777, 0.89], [3.777, 3.777, 1.78], [3.777, 6.294, 1.78], [6.294, 1.259, 1.78], [6.294, 3.777, 1.78], [-1.259, 6.294, 1.78], [1.259, 1.259, 1.78], [1.259, 3.777, 1.78], [1.259, 6.294, 1.78], [3.777, 1.259, 1.78], [3.777, 5.036, 2.67], [3.777, 7.553, 2.67], [6.294, 2.518, 2.67], [-1.259, 5.036, 2.67], [-1.259, 7.553, 2.67], [1.259, 2.518, 2.67], [1.259, 5.036, 2.67], [1.259, 7.553, 2.67], [3.777, 2.518, 2.67], [5.036, 2.518, 3.561], [5.036, 5.036, 3.561], [7.553, 0.0, 3.561], [0.0, 2.518, 3.561], [0.0, 5.036, 3.561], [2.518, 0.0, 3.561], [2.518, 2.518, 3.561], [2.518, 5.036, 3.561], [5.036, 0.0, 3.561], [0.001, 6.291, 4.434], [-0.006, 1.253, 4.45], [-0.006, 3.774, 4.439], [2.524, 3.783, 4.44], [2.523, 1.256, 4.442], [2.522, 6.305, 4.456], [5.03, 6.287, 4.452], [5.029, 1.263, 4.46], [5.034, 3.776, 4.47], [1.261, 3.791, 5.294], [1.258, 1.243, 5.309], [1.252, 6.31, 5.326], [-1.26, 6.271, 5.322], [3.773, 1.272, 5.352], [6.293, 1.264, 5.361], [3.782, 6.3, 5.368], [6.296, 3.763, 5.363], [3.778, 3.779, 5.361], [1.252, 2.539, 6.141], [1.261, 5.054, 6.172], [-1.266, 7.496, 6.183], [3.765, 0.028, 6.222], [-1.258, 5.028, 6.238], [3.77, 5.039, 6.253], [6.309, 2.501, 6.271], [6.304, 0.013, 6.261], [3.762, 2.516, 6.259], [0.087, 2.527, 7.102], [0.064, 5.039, 7.09], [2.442, 2.512, 7.105], [-0.033, 7.545, 7.092], [2.45, 5.046, 7.108], [5.015, 0.005, 7.143], [-2.466, 7.531, 7.16], [5.038, 2.504, 7.2], [5.036, 5.04, 7.199], [2.076, 1.241, 7.883], [0.449, 1.264, 7.915], [0.091, 3.782, 7.926], [2.401, 3.773, 7.936], [0.067, 6.299, 7.947], [2.448, 6.302, 7.97], [4.916, 1.227, 8.035], [5.032, 3.771, 8.083], [5.051, 6.309, 8.113], [3.584, 3.923, 8.915], [-1.09, 3.916, 8.931], [-1.022, 6.098, 9.04], [3.574, 6.213, 9.068], [3.948, 1.139, 9.231], [0.079, 1.314, 9.438], [1.272, 6.531, 9.523], [1.209, 3.575, 9.607], [2.119, 1.033, 9.847], [5.79, 0.843, 9.904], [4.97, 3.2, 10.117], [5.127, 6.837, 10.195], [3.042, 2.73, 10.326], [-0.656, 2.747, 10.334], [3.174, 4.866, 10.591], [-0.699, 4.877, 10.605], [0.262, 1.399, 11.493], [3.983, 1.329, 11.506], [0.275, 3.475, 11.733], [-0.526, 6.975, 11.863], [4.033, 3.419, 11.845], [3.2, 6.918, 11.898], [1.282, 5.216, 12.132], [5.052, 5.165, 12.2], [5.93, 2.796, 12.29], [2.142, 2.867, 12.209], [1.311, 7.179, 12.493], [5.093, 7.178, 12.404], [3.18, 4.757, 12.807], [-0.561, 4.757, 12.797], [2.943, 1.034, 13.252], [6.725, 1.015, 13.264], [2.3, 6.14, 13.641], [-1.471, 6.15, 13.62], [0.237, 2.937, 13.795], [3.993, 2.923, 13.837], [4.869, 0.612, 13.894], [1.081, 0.605, 13.874], [0.385, 6.398, 14.207], [4.174, 6.418, 14.208], [5.881, 2.333, 14.291], [2.097, 2.328, 14.267], [2.133, 4.362, 14.546], [5.914, 4.363, 14.529], [3.044, 0.999, 15.467], [6.818, 1.006, 15.466], [-0.705, 3.047, 15.712], [3.079, 3.044, 15.74], [2.256, 6.495, 15.839], [-1.513, 6.443, 15.841], [0.307, 4.751, 16.161], [4.085, 4.746, 16.193], [4.945, 2.428, 16.189], [1.182, 2.448, 16.15], [0.336, 6.777, 16.426], [4.132, 6.761, 16.375], [2.219, 4.328, 16.813], [6.01, 4.342, 16.804], [2.013, 0.691, 17.189], [5.748, 0.644, 17.173]]}, "structure_relaxed_in_r2scan": {"lattice_angstrom": [[7.553, 0.0, 0.0], [-2.518, 7.553, 0.0], [2.8, -3.434, 29.008]], "species": ["B", "B", "Ni", "Ni", "Ni", "Ni", "B", "Ni", "Ni", "B", "Ni", "Ni", "Ni", "Ni", "Ni", "Ni", "Ni", "Ni", "Ni", "Ni", "B", "B", "B", "B", "B", "B", "C", "C", "C", "C", "C", "C", "C", "C", "C", "C", "C", "C", "C", "C", "C", "C", "C", "C", "C", "C", "C", "C", "C", "C", "C", "C", "C", "C", "C", "C", "C", "C", "C", "C", "C", "C", "C", "C", "C", "C", "C", "C", "C", "C", "C", "C", "C", "C", "C", "C", "C", "C", "C", "C", "C", "C", "C", "C", "C", "C", "C", "C", "C", "C", "C", "C", "C", "C", "C", "C", "C", "C", "C", "C", "C", "C", "C", "C", "C", "C", "C", "C", "C", "C", "C", "C", "C", "C", "C", "C", "C", "C", "C", "C", "C", "C", "C", "C", "C", "C", "C", "C", "C", "C", "C", "C", "C", "C", "C", "C", "C", "C", "C", "C", "C", "C", "C", "C", "C", "C", "C", "C", "C", "C", "C", "C", "C", "C", "C", "C", "C", "C", "C", "C", "C", "C", "C", "C", "C", "C", "C", "C", "C", "C", "C", "C", "C", "C", "C", "C", "C", "C", "C", "C", "C", "C", "C", "C", "C", "C", "C", "C", "B", "B", "B", "B", "B", "B", "Ni", "Ni", "Ni", "Ni", "Ni", "Ni", "B", "B", "Ni", "Ni", "Ni", "Ni", "B", "Ni", "B", "Ni", "Ni", "Ni", "Ni", "Ni", "B", "B", "B", "B", "B", "B", "B", "B", "Ni", "Ni", "Ni", "Ni", "Ni", "Ni", "B", "B", "Ni", "Ni", "Ni", "Ni", "B", "B", "Ni", "Ni", "Ni", "Ni", "Ni", "Ni", "B", "B", "B", "B", "B", "B"], "cartesian_positions_angstrom": [[0.99, 1.658, -11.333], [4.761, 1.622, -11.34], [3.998, 6.008, -11.304], [4.898, 3.647, -11.258], [0.226, 6.051, -11.241], [1.09, 3.684, -11.173], [-1.645, 5.406, -10.855], [2.853, 1.931, -10.806], [6.632, 1.638, -10.777], [2.093, 5.396, -10.714], [-1.649, 7.457, -10.41], [2.192, 7.372, -10.402], [3.155, 4.065, -9.678], [-0.826, 3.887, -9.682], [4.781, 2.096, -9.143], [5.102, 5.617, -9.124], [2.769, 0.358, -8.997], [0.936, 2.186, -8.917], [1.325, 5.376, -8.76], [6.507, 0.179, -8.633], [2.957, 2.459, -8.503], [1.987, 7.466, -8.428], [-1.496, 7.569, -8.261], [6.476, 2.576, -8.161], [3.618, 4.964, -8.037], [-1.056, 4.87, -8.045], [5.037, 5.057, -7.172], [5.189, 2.486, -7.171], [2.355, 2.512, -7.102], [2.329, 0.011, -7.135], [2.586, 7.54, -7.066], [2.444, 5.055, -7.078], [0.091, 5.05, -7.086], [0.082, 2.5, -7.063], [0.026, 0.012, -7.029], [5.039, 3.754, -6.322], [5.065, 1.257, -6.277], [2.449, 1.259, -6.268], [0.002, 6.31, -6.265], [2.451, 3.775, -6.257], [5.03, 6.288, -6.236], [2.524, 6.302, -6.22], [0.065, 3.779, -6.234], [0.013, 1.262, -6.194], [3.772, 3.762, -5.387], [3.768, 1.265, -5.383], [-1.245, 3.779, -5.362], [1.252, 6.329, -5.339], [-1.267, 6.289, -5.334], [3.78, 6.275, -5.326], [6.299, 1.263, -5.32], [1.264, 3.783, -5.302], [1.248, 1.253, -5.294], [3.774, 2.518, -4.479], [3.773, 0.015, -4.463], [3.779, 5.02, -4.461], [6.293, 2.522, -4.456], [-1.257, 5.034, -4.46], [1.256, 5.051, -4.446], [3.777, 7.546, -4.447], [-1.257, 7.547, -4.437], [1.261, 2.522, -4.43], [2.518, 0.0, -3.561], [2.518, 2.518, -3.561], [2.518, 5.036, -3.561], [5.036, 0.0, -3.561], [5.036, 2.518, -3.561], [5.036, 5.036, -3.561], [7.553, 0.0, -3.561], [0.0, 2.518, -3.561], [0.0, 5.036, -3.561], [2.518, 1.259, -2.67], [2.518, 3.777, -2.67], [2.518, 6.294, -2.67], [5.036, 1.259, -2.67], [5.036, 3.777, -2.67], [5.036, 6.294, -2.67], [0.0, 1.259, -2.67], [0.0, 3.777, -2.67], [0.0, 6.294, -2.67], [1.259, 6.294, -1.78], [3.777, 1.259, -1.78], [3.777, 3.777, -1.78], [3.777, 6.294, -1.78], [6.294, 1.259, -1.78], [6.294, 3.777, -1.78], [-1.259, 6.294, -1.78], [1.259, 1.259, -1.78], [1.259, 3.777, -1.78], [1.259, 7.553, -0.89], [3.777, 2.518, -0.89], [3.777, 5.036, -0.89], [3.777, 7.553, -0.89], [6.294, 2.518, -0.89], [-1.259, 5.036, -0.89], [-1.259, 7.553, -0.89], [1.259, 2.518, -0.89], [1.259, 5.036, -0.89], [2.518, 5.036, 0.0], [5.036, 0.0, 0.0], [5.036, 2.518, 0.0], [5.036, 5.036, 0.0], [7.553, 0.0, 0.0], [0.0, 2.518, 0.0], [0.0, 5.036, 0.0], [2.518, 0.0, 0.0], [2.518, 2.518, 0.0], [2.518, 6.294, 0.89], [5.036, 1.259, 0.89], [5.036, 3.777, 0.89], [5.036, 6.294, 0.89], [0.0, 1.259, 0.89], [0.0, 3.777, 0.89], [0.0, 6.294, 0.89], [2.518, 1.259, 0.89], [2.518, 3.777, 0.89], [3.777, 3.777, 1.78], [3.777, 6.294, 1.78], [6.294, 1.259, 1.78], [6.294, 3.777, 1.78], [-1.259, 6.294, 1.78], [1.259, 1.259, 1.78], [1.259, 3.777, 1.78], [1.259, 6.294, 1.78], [3.777, 1.259, 1.78], [3.777, 5.036, 2.67], [3.777, 7.553, 2.67], [6.294, 2.518, 2.67], [-1.259, 5.036, 2.67], [-1.259, 7.553, 2.67], [1.259, 2.518, 2.67], [1.259, 5.036, 2.67], [1.259, 7.553, 2.67], [3.777, 2.518, 2.67], [5.036, 2.518, 3.561], [5.036, 5.036, 3.561], [7.553, 0.0, 3.561], [0.0, 2.518, 3.561], [0.0, 5.036, 3.561], [2.518, 0.0, 3.561], [2.518, 2.518, 3.561], [2.518, 5.036, 3.561], [5.036, 0.0, 3.561], [0.002, 6.292, 4.44], [-0.002, 1.254, 4.448], [-0.009, 3.778, 4.443], [2.524, 3.782, 4.442], [2.516, 1.257, 4.444], [2.52, 6.303, 4.456], [5.035, 6.287, 4.455], [5.042, 1.262, 4.461], [5.038, 3.774, 4.466], [1.26, 3.792, 5.296], [1.254, 1.252, 5.318], [1.256, 6.315, 5.328], [-1.26, 6.274, 5.332], [3.776, 1.263, 5.345], [6.301, 1.259, 5.371], [3.784, 6.3, 5.368], [6.293, 3.769, 5.375], [3.78, 3.782, 5.368], [1.256, 2.542, 6.149], [1.256, 5.055, 6.169], [-1.251, 7.502, 6.191], [3.765, 0.027, 6.23], [-1.254, 5.029, 6.258], [3.769, 5.044, 6.266], [6.306, 2.502, 6.28], [6.312, 0.011, 6.276], [3.763, 2.509, 6.257], [0.079, 2.523, 7.106], [0.069, 5.048, 7.107], [2.45, 2.525, 7.102], [-0.025, 7.55, 7.112], [2.442, 5.055, 7.11], [5.016, 0.012, 7.155], [-2.454, 7.544, 7.162], [5.034, 2.502, 7.212], [5.031, 5.042, 7.218], [2.102, 1.257, 7.902], [0.456, 1.27, 7.93], [0.115, 3.779, 7.931], [2.399, 3.782, 7.926], [0.055, 6.305, 7.966], [2.456, 6.308, 7.972], [4.916, 1.231, 8.049], [5.045, 3.763, 8.085], [5.068, 6.317, 8.114], [3.509, 3.953, 8.959], [-1.05, 3.913, 8.946], [-1.031, 6.098, 9.037], [3.549, 6.193, 9.06], [3.919, 1.133, 9.223], [0.078, 1.295, 9.45], [1.281, 6.538, 9.62], [1.223, 3.54, 9.734], [2.117, 1.024, 9.877], [5.783, 0.877, 9.914], [4.966, 3.233, 10.068], [5.09, 6.828, 10.192], [3.045, 2.722, 10.354], [-0.672, 2.726, 10.354], [3.218, 4.922, 10.627], [-0.707, 4.89, 10.621], [0.244, 1.388, 11.509], [3.98, 1.328, 11.514], [0.258, 3.473, 11.736], [-0.522, 7.015, 11.848], [4.024, 3.42, 11.828], [3.19, 6.979, 11.912], [1.26, 5.22, 12.134], [5.032, 5.167, 12.241], [5.915, 2.789, 12.278], [2.13, 2.861, 12.199], [1.303, 7.174, 12.5], [5.099, 7.162, 12.386], [3.146, 4.741, 12.784], [-0.589, 4.738, 12.779], [2.954, 1.043, 13.284], [6.735, 1.013, 13.297], [2.293, 6.145, 13.654], [-1.479, 6.145, 13.637], [0.22, 2.915, 13.792], [3.981, 2.918, 13.828], [4.864, 0.611, 13.917], [1.085, 0.59, 13.893], [0.377, 6.408, 14.208], [4.17, 6.451, 14.216], [5.869, 2.335, 14.302], [2.088, 2.333, 14.273], [2.12, 4.364, 14.529], [5.898, 4.364, 14.533], [3.034, 1.0, 15.482], [6.812, 1.01, 15.502], [-0.703, 3.046, 15.707], [3.07, 3.046, 15.728], [2.216, 6.454, 15.87], [-1.542, 6.417, 15.872], [0.297, 4.753, 16.163], [4.049, 4.749, 16.199], [4.942, 2.448, 16.196], [1.187, 2.463, 16.156], [0.304, 6.772, 16.443], [4.097, 6.759, 16.385], [2.178, 4.339, 16.815], [5.973, 4.34, 16.78], [2.009, 0.712, 17.201], [5.752, 0.678, 17.221]]}}, {"contact_face": "(001)", "contact_strains_percent": [6.5, 3.7], "area_angstrom2": 50.7, "formula": "C144B30Ni42", "electron_barrier_eV": 4.41, "hole_barrier_eV": 0.88, "interface_energy_J_per_m2": 3.73, "k_mesh": [6, 4, 1], "largest_force_eV_per_angstrom": 0.328, "relaxation_settled": true, "thickest_mixed_layer_angstrom": 0.0, "contact_atoms": 72, "contact_atoms_over_3.6_angstrom_from_the_semiconductors": 40, "structure_from_the_learned_potential": {"lattice_angstrom": [[-5.035, 0.0, 0.0], [-2.518, -10.071, 0.0], [0.618, 1.107, 28.918]], "species": ["Ni", "Ni", "Ni", "B", "B", "B", "Ni", "Ni", "Ni", "B", "B", "B", "Ni", "Ni", "Ni", "Ni", "Ni", "Ni", "B", "B", "B", "C", "C", "C", "C", "C", "C", "C", "C", "C", "C", "C", "C", "C", "C", "C", "C", "C", "C", "C", "C", "C", "C", "C", "C", "C", "C", "C", "C", "C", "C", "C", "C", "C", "C", "C", "C", "C", "C", "C", "C", "C", "C", "C", "C", "C", "C", "C", "C", "C", "C", "C", "C", "C", "C", "C", "C", "C", "C", "C", "C", "C", "C", "C", "C", "C", "C", "C", "C", "C", "C", "C", "C", "C", "C", "C", "C", "C", "C", "C", "C", "C", "C", "C", "C", "C", "C", "C", "C", "C", "C", "C", "C", "C", "C", "C", "C", "C", "C", "C", "C", "C", "C", "C", "C", "C", "C", "C", "C", "C", "C", "C", "C", "C", "C", "C", "C", "C", "C", "C", "C", "C", "C", "C", "C", "C", "C", "C", "C", "C", "C", "C", "C", "C", "C", "C", "C", "C", "C", "C", "C", "C", "C", "C", "C", "B", "B", "B", "Ni", "Ni", "Ni", "Ni", "Ni", "Ni", "B", "B", "B", "Ni", "Ni", "Ni", "B", "B", "B", "Ni", "Ni", "Ni", "Ni", "Ni", "Ni", "B", "B", "B", "Ni", "Ni", "Ni", "B", "B", "B", "Ni", "Ni", "Ni", "Ni", "Ni", "Ni", "B", "B", "B", "Ni", "Ni", "Ni", "B", "B", "B", "Ni", "Ni", "Ni"], "cartesian_positions_angstrom": [[-4.778, -0.041, -11.967], [-2.275, -3.361, -11.801], [-4.834, -6.896, -11.689], [-3.853, -2.019, -11.675], [-3.85, -8.815, -11.634], [-6.3, -5.452, -11.539], [-4.573, -4.269, -11.193], [-2.17, -7.636, -11.195], [-2.03, -0.748, -11.126], [-5.488, -8.761, -10.822], [-2.694, -4.964, -10.62], [-5.269, -1.66, -10.605], [-3.515, -2.481, -9.765], [-3.946, -0.101, -9.741], [-6.264, -6.11, -9.523], [-3.738, -6.366, -9.476], [-3.737, -8.892, -9.468], [-1.226, -3.678, -9.393], [-6.439, -8.224, -9.371], [-3.819, -4.337, -9.316], [-1.257, -1.308, -9.18], [-6.301, -7.521, -8.021], [-3.767, -7.58, -8.023], [-6.287, -5.008, -7.991], [-3.786, -5.047, -7.977], [-1.256, -0.108, -7.989], [-1.262, -2.416, -7.953], [-3.762, -2.051, -7.879], [-3.776, -0.476, -7.872], [-5.034, -7.561, -7.183], [-2.518, -5.031, -7.15], [-2.516, -7.55, -7.161], [-5.034, -5.037, -7.139], [-2.51, -0.061, -7.122], [-5.034, -2.455, -7.113], [-5.04, -0.07, -7.11], [-2.509, -2.447, -7.092], [-5.046, -8.829, -6.258], [-2.504, -8.835, -6.255], [-2.512, -6.296, -6.236], [-5.021, -3.76, -6.242], [-2.531, -3.757, -6.245], [-5.04, -6.304, -6.242], [-2.486, -1.251, -6.138], [-5.072, -1.259, -6.138], [-6.294, -8.819, -5.353], [-6.289, -6.302, -5.35], [-3.774, -8.82, -5.362], [-3.774, -3.763, -5.342], [-3.776, -6.296, -5.356], [-1.261, -3.774, -5.358], [-3.778, -1.257, -5.297], [-1.264, -1.26, -5.274], [-3.777, -7.554, -4.466], [-6.295, -5.037, -4.461], [-3.778, -5.034, -4.461], [-6.296, -7.558, -4.46], [-6.294, -10.067, -4.442], [-3.775, -2.517, -4.436], [-3.774, -10.067, -4.434], [-1.259, -2.529, -4.434], [-5.036, -10.071, -3.561], [-5.036, -7.553, -3.561], [-5.036, -5.036, -3.561], [-2.518, -10.071, -3.561], [-2.518, -7.553, -3.561], [-2.518, -5.036, -3.561], [-2.518, -2.518, -3.561], [-5.036, -2.518, -3.561], [-5.036, -8.812, -2.67], [-5.036, -6.294, -2.67], [-5.036, -3.777, -2.67], [-2.518, -8.812, -2.67], [-2.518, -6.294, -2.67], [-2.518, -3.777, -2.67], [-2.518, -1.259, -2.67], [-5.036, -1.259, -2.67], [-1.259, -1.259, -1.78], [-3.777, -8.812, -1.78], [-3.777, -6.294, -1.78], [-3.777, -1.259, -1.78], [-6.294, -8.812, -1.78], [-6.294, -6.294, -1.78], [-1.259, -3.777, -1.78], [-3.777, -3.777, -1.78], [-3.777, -10.071, -0.89], [-3.777, -7.553, -0.89], [-3.777, -5.036, -0.89], [-3.777, 0.0, -0.89], [-6.294, -7.553, -0.89], [-6.294, -5.036, -0.89], [-1.259, -2.518, -0.89], [-3.777, -2.518, -0.89], [-5.036, -2.518, 0.0], [-2.518, -10.071, 0.0], [-2.518, -7.553, 0.0], [-2.518, -2.518, 0.0], [-5.036, -10.071, 0.0], [-5.036, -7.553, 0.0], [-5.036, -5.036, 0.0], [-2.518, -5.036, 0.0], [-5.036, -1.259, 0.89], [-2.518, -8.812, 0.89], [-2.518, -6.294, 0.89], [-2.518, -1.259, 0.89], [-5.036, -8.812, 0.89], [-5.036, -6.294, 0.89], [-5.036, -3.777, 0.89], [-2.518, -3.777, 0.89], [-3.777, -3.777, 1.78], [-3.777, -1.259, 1.78], [-6.294, -8.812, 1.78], [-1.259, -3.777, 1.78], [-1.259, -1.259, 1.78], [-3.777, -8.812, 1.78], [-3.777, -6.294, 1.78], [-6.294, -6.294, 1.78], [-3.777, -2.518, 2.67], [-6.294, -10.071, 2.67], [-6.294, -7.553, 2.67], [-1.259, -2.518, 2.67], [-3.777, -10.071, 2.67], [-3.777, -7.553, 2.67], [-3.777, -5.036, 2.67], [-1.259, -5.036, 2.67], [-2.518, -5.036, 3.561], [-2.518, -2.518, 3.561], [-5.036, -10.071, 3.561], [-5.036, -5.036, 3.561], [-5.036, -2.518, 3.561], [-2.518, -10.071, 3.561], [-2.518, -7.553, 3.561], [-5.036, -7.553, 3.561], [-5.037, -3.776, 4.393], [-2.533, -3.78, 4.417], [-5.024, -8.813, 4.458], [-2.514, -1.261, 4.464], [-5.032, -1.269, 4.463], [-2.516, -6.291, 4.472], [-5.028, -6.287, 4.471], [-2.51, -8.813, 4.455], [-3.821, -3.779, 5.262], [-1.234, -3.775, 5.258], [-6.285, -8.807, 5.346], [-3.763, -8.801, 5.35], [-3.766, -1.267, 5.353], [-1.264, -1.267, 5.358], [-3.766, -6.277, 5.378], [-6.295, -6.283, 5.366], [-3.793, -2.579, 6.203], [-6.291, -4.965, 6.223], [-1.258, -2.578, 6.229], [-3.788, -4.965, 6.234], [-3.769, -10.059, 6.255], [-6.288, -10.069, 6.261], [-6.278, -7.561, 6.277], [-3.761, -7.549, 6.292], [-2.521, -4.552, 6.979], [-2.536, -2.971, 6.993], [-5.031, -2.606, 7.076], [-5.022, -10.038, 7.09], [0.004, -0.006, 7.109], [-5.037, -4.91, 7.1], [-2.497, -7.58, 7.138], [-5.026, -7.512, 7.137], [-5.044, -3.721, 8.292], [-2.459, -0.682, 8.427], [-2.36, -6.871, 8.486], [-5.077, -1.343, 8.515], [-5.073, -8.724, 8.597], [-5.083, -6.202, 8.588], [-2.546, -8.987, 8.652], [-2.362, -4.924, 8.855], [-2.779, -2.537, 8.882], [-1.036, -3.387, 9.711], [-6.122, -10.153, 9.723], [-3.33, -6.352, 9.928], [-4.265, -4.278, 10.238], [-6.639, -7.462, 10.314], [-1.721, -0.752, 10.312], [-2.506, -9.656, 10.655], [-4.962, -6.292, 10.746], [-2.445, -3.02, 10.786], [-3.974, -8.208, 10.809], [-4.016, -1.667, 10.923], [-1.513, -4.989, 11.078], [-0.78, -2.861, 11.913], [-3.322, -6.208, 12.002], [-5.818, -9.564, 11.843], [-2.44, -1.607, 12.227], [-4.965, -4.964, 12.314], [-2.43, -8.319, 12.196], [-0.711, -0.31, 12.434], [-3.296, -3.673, 12.491], [-5.735, -7.031, 12.491], [-4.998, -3.638, 13.618], [-2.417, -7.047, 13.579], [-2.442, -0.298, 13.539], [-4.053, -1.66, 13.844], [-1.572, -5.004, 13.883], [-4.021, -8.402, 13.792], [-1.62, -2.263, 14.187], [-4.168, -5.592, 14.239], [-6.618, -8.987, 14.15], [-0.679, -0.285, 14.413], [-3.235, -3.626, 14.492], [-5.779, -6.944, 14.453], [-4.964, -3.613, 15.6], [-2.458, -6.959, 15.545], [-2.382, -0.25, 15.542], [-3.233, -2.316, 15.805], [-5.762, -5.674, 15.839], [-3.227, -9.03, 15.716], [-4.897, -1.062, 16.118], [-2.373, -4.428, 16.189], [-4.87, -7.783, 16.025]]}, "structure_relaxed_in_r2scan": {"lattice_angstrom": [[-5.035, 0.0, 0.0], [-2.518, -10.071, 0.0], [0.544, 1.173, 28.887]], "species": ["Ni", "Ni", "Ni", "B", "B", "B", "Ni", "Ni", "Ni", "B", "B", "B", "Ni", "Ni", "Ni", "Ni", "Ni", "Ni", "B", "B", "B", "C", "C", "C", "C", "C", "C", "C", "C", "C", "C", "C", "C", "C", "C", "C", "C", "C", "C", "C", "C", "C", "C", "C", "C", "C", "C", "C", "C", "C", "C", "C", "C", "C", "C", "C", "C", "C", "C", "C", "C", "C", "C", "C", "C", "C", "C", "C", "C", "C", "C", "C", "C", "C", "C", "C", "C", "C", "C", "C", "C", "C", "C", "C", "C", "C", "C", "C", "C", "C", "C", "C", "C", "C", "C", "C", "C", "C", "C", "C", "C", "C", "C", "C", "C", "C", "C", "C", "C", "C", "C", "C", "C", "C", "C", "C", "C", "C", "C", "C", "C", "C", "C", "C", "C", "C", "C", "C", "C", "C", "C", "C", "C", "C", "C", "C", "C", "C", "C", "C", "C", "C", "C", "C", "C", "C", "C", "C", "C", "C", "C", "C", "C", "C", "C", "C", "C", "C", "C", "C", "C", "C", "C", "C", "C", "B", "B", "B", "Ni", "Ni", "Ni", "Ni", "Ni", "Ni", "B", "B", "B", "Ni", "Ni", "Ni", "B", "B", "B", "Ni", "Ni", "Ni", "Ni", "Ni", "Ni", "B", "B", "B", "Ni", "Ni", "Ni", "B", "B", "B", "Ni", "Ni", "Ni", "Ni", "Ni", "Ni", "B", "B", "B", "Ni", "Ni", "Ni", "B", "B", "B", "Ni", "Ni", "Ni"], "cartesian_positions_angstrom": [[-4.761, -0.08, -11.999], [-2.277, -3.365, -11.788], [-4.832, -6.859, -11.69], [-3.866, -2.009, -11.669], [-3.852, -8.816, -11.578], [-6.292, -5.39, -11.476], [-4.608, -4.152, -11.153], [-2.172, -7.683, -11.154], [-2.076, -0.74, -11.138], [-5.514, -8.841, -10.815], [-2.762, -5.049, -10.672], [-5.328, -1.748, -10.649], [-3.491, -2.424, -9.757], [-4.161, -0.095, -9.73], [-6.284, -6.103, -9.543], [-3.764, -6.366, -9.497], [-3.899, -8.871, -9.486], [-1.366, -3.672, -9.44], [-6.22, -8.208, -9.369], [-3.677, -4.317, -9.31], [-1.229, -1.304, -9.196], [-6.282, -7.521, -8.019], [-3.774, -7.567, -8.018], [-6.29, -5.011, -7.998], [-3.779, -5.036, -7.983], [-1.271, -0.098, -8.001], [-1.255, -2.437, -7.965], [-3.764, -2.05, -7.874], [-3.789, -0.479, -7.878], [-5.032, -7.553, -7.163], [-2.515, -5.033, -7.149], [-2.514, -7.559, -7.178], [-5.035, -5.026, -7.15], [-2.513, -0.066, -7.132], [-5.036, -2.464, -7.116], [-5.06, -0.076, -7.117], [-2.499, -2.449, -7.097], [-5.042, -8.833, -6.267], [-2.512, -8.841, -6.27], [-2.517, -6.3, -6.244], [-5.022, -3.757, -6.247], [-2.526, -3.753, -6.243], [-5.034, -6.296, -6.24], [-2.48, -1.256, -6.146], [-5.075, -1.264, -6.15], [-6.295, -8.82, -5.371], [-6.294, -6.3, -5.357], [-3.777, -8.815, -5.37], [-3.776, -3.774, -5.349], [-3.776, -6.294, -5.359], [-1.256, -3.77, -5.36], [-3.776, -1.258, -5.313], [-1.258, -1.254, -5.274], [-3.776, -7.552, -4.465], [-6.292, -5.035, -4.462], [-3.778, -5.041, -4.458], [-6.295, -7.558, -4.462], [-6.295, -10.069, -4.448], [-3.778, -2.52, -4.444], [-3.776, -10.055, -4.437], [-1.259, -2.528, -4.435], [-5.036, -10.071, -3.561], [-5.036, -7.553, -3.561], [-5.036, -5.036, -3.561], [-2.518, -10.071, -3.561], [-2.518, -7.553, -3.561], [-2.518, -5.036, -3.561], [-2.518, -2.518, -3.561], [-5.036, -2.518, -3.561], [-5.036, -8.812, -2.67], [-5.036, -6.294, -2.67], [-5.036, -3.777, -2.67], [-2.518, -8.812, -2.67], [-2.518, -6.294, -2.67], [-2.518, -3.777, -2.67], [-2.518, -1.259, -2.67], [-5.036, -1.259, -2.67], [-1.259, -1.259, -1.78], [-3.777, -8.812, -1.78], [-3.777, -6.294, -1.78], [-3.777, -1.259, -1.78], [-6.294, -8.812, -1.78], [-6.294, -6.294, -1.78], [-1.259, -3.777, -1.78], [-3.777, -3.777, -1.78], [-3.777, -10.071, -0.89], [-3.777, -7.553, -0.89], [-3.777, -5.036, -0.89], [-3.777, 0.0, -0.89], [-6.294, -7.553, -0.89], [-6.294, -5.036, -0.89], [-1.259, -2.518, -0.89], [-3.777, -2.518, -0.89], [-5.036, -2.518, 0.0], [-2.518, -10.071, 0.0], [-2.518, -7.553, 0.0], [-2.518, -2.518, 0.0], [-5.036, -10.071, 0.0], [-5.036, -7.553, 0.0], [-5.036, -5.036, 0.0], [-2.518, -5.036, 0.0], [-5.036, -1.259, 0.89], [-2.518, -8.812, 0.89], [-2.518, -6.294, 0.89], [-2.518, -1.259, 0.89], [-5.036, -8.812, 0.89], [-5.036, -6.294, 0.89], [-5.036, -3.777, 0.89], [-2.518, -3.777, 0.89], [-3.777, -3.777, 1.78], [-3.777, -1.259, 1.78], [-6.294, -8.812, 1.78], [-1.259, -3.777, 1.78], [-1.259, -1.259, 1.78], [-3.777, -8.812, 1.78], [-3.777, -6.294, 1.78], [-6.294, -6.294, 1.78], [-3.777, -2.518, 2.67], [-6.294, -10.071, 2.67], [-6.294, -7.553, 2.67], [-1.259, -2.518, 2.67], [-3.777, -10.071, 2.67], [-3.777, -7.553, 2.67], [-3.777, -5.036, 2.67], [-1.259, -5.036, 2.67], [-2.518, -5.036, 3.561], [-2.518, -2.518, 3.561], [-5.036, -10.071, 3.561], [-5.036, -5.036, 3.561], [-5.036, -2.518, 3.561], [-2.518, -10.071, 3.561], [-2.518, -7.553, 3.561], [-5.036, -7.553, 3.561], [-5.039, -3.777, 4.404], [-2.517, -3.776, 4.428], [-5.036, -8.81, 4.461], [-2.521, -1.268, 4.467], [-5.037, -1.27, 4.47], [-2.516, -6.288, 4.477], [-5.033, -6.288, 4.482], [-2.514, -8.807, 4.461], [-3.812, -3.779, 5.267], [-1.222, -3.775, 5.275], [-6.292, -8.811, 5.354], [-3.775, -8.815, 5.347], [-3.771, -1.29, 5.363], [-1.27, -1.274, 5.365], [-3.764, -6.282, 5.382], [-6.302, -6.276, 5.386], [-3.796, -2.589, 6.217], [-6.277, -4.968, 6.235], [-1.266, -2.57, 6.239], [-3.775, -4.975, 6.249], [-3.776, -10.078, 6.261], [-6.294, -10.077, 6.26], [-6.297, -7.557, 6.292], [-3.781, -7.562, 6.273], [-2.504, -4.554, 7.0], [-2.539, -2.983, 6.996], [-5.04, -2.603, 7.081], [-5.029, -10.075, 7.092], [-0.003, -0.026, 7.106], [-5.023, -4.945, 7.114], [-2.531, -7.589, 7.127], [-5.038, -7.543, 7.127], [-5.076, -3.739, 8.306], [-2.619, -0.722, 8.42], [-2.597, -6.9, 8.477], [-4.927, -1.362, 8.552], [-5.049, -8.745, 8.608], [-4.914, -6.244, 8.599], [-2.529, -9.004, 8.652], [-2.133, -4.945, 8.846], [-2.803, -2.612, 8.875], [-0.967, -3.298, 9.764], [-6.05, -10.064, 9.783], [-3.298, -6.27, 9.927], [-4.217, -4.301, 10.252], [-6.64, -7.427, 10.265], [-1.686, -0.883, 10.265], [-2.519, -9.718, 10.587], [-4.959, -6.295, 10.69], [-2.425, -3.031, 10.783], [-3.979, -8.252, 10.8], [-4.014, -1.674, 10.902], [-1.532, -4.962, 11.114], [-0.756, -2.848, 11.927], [-3.319, -6.216, 11.978], [-5.816, -9.536, 11.813], [-2.441, -1.582, 12.221], [-4.939, -4.932, 12.282], [-2.43, -8.268, 12.158], [-0.742, -0.226, 12.395], [-3.301, -3.623, 12.495], [-5.754, -6.982, 12.46], [-5.017, -3.609, 13.625], [-2.446, -7.009, 13.575], [-2.471, -0.257, 13.514], [-4.091, -1.614, 13.826], [-1.594, -4.979, 13.89], [-4.073, -8.348, 13.794], [-1.654, -2.255, 14.173], [-4.19, -5.593, 14.205], [-6.67, -8.962, 14.11], [-0.728, -0.26, 14.374], [-3.274, -3.612, 14.485], [-5.818, -6.932, 14.423], [-5.003, -3.644, 15.604], [-2.51, -6.959, 15.539], [-2.446, -0.247, 15.505], [-3.304, -2.286, 15.778], [-5.835, -5.672, 15.84], [-3.325, -9.009, 15.718], [-4.99, -1.021, 16.072], [-2.449, -4.403, 16.185], [-4.946, -7.724, 16.022]]}}], "notes_on_the_results": {"notes": ["the search could add or remove atoms at the chemical potentials given, as if from a reservoir, and the interface energy includes what that gained; had the two crystals been their only source, with pure elements left over, the same cells would give 3.91 J/m², or less if those elements reacted in turn"]}, "run_times": ["structure search with the learned potential PET-MAD, 2 runs (216 to 248 atoms): 1,762 to 1,797 s each on 16 vCPUs (AMD EPYC).", "r²SCAN relaxation in our DFT code, 2 runs (216 to 248 atoms): 445 to 865 s each on 16 vCPUs (Intel Xeon).", "r²SCAN single point in our DFT code (248 atoms): 1,685 s on 16 vCPUs (Intel Xeon).", "r²SCAN single point in our DFT code (216 atoms): 284 s on 16 vCPUs (Intel Xeon)."]}